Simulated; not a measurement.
{"formula": "CsHg2PuBr8", "space_group": "P-1", "property": "relaxed structure and formation energy", "method": {"name": "r²SCAN+rVV10", "program": "dft", "known_error": "On compounds of Pa to Cm in our tests, with or without rVV10, it missed over 50 measured formation enthalpies by 0.07 to 0.08 eV per atom and 147 volumes by 2.2% on average."}, "notes": ["The values with spin–orbit coupling rest on a further run, with no atom moved and the spins started along c. All the others leave it out. With Pa to Cm we haven't tested the coupling's effect on the formation energy against measurement, and it can differ much between functionals and between programs.", "The hull is built from a list of measured and predicted phases of these elements, in the same method. Most of those were relaxed by a learned potential and then loosely by DFT, which in a few left the potential's cell as it was.", "In our tests the cohesive energies of Th to Cm missed by up to 1 eV per atom.", "The density takes Pu's mass number as 244.", "A label such as Br1 counts that element's sites, in the structure's order.", "Our list of phases has no other structure of this formula, so none was compared.", "A partly filled 5f shell has several states in r²SCAN, and a calculation can end in one that is up to 0.1 eV per atom above the lowest, with another gap and another ranking of the magnetic orders.", "The moments on plutonium are the spins alone, without the orbital moment, which opposes the spin and is usually as large or larger. The real moments on plutonium, and their order, may be quite different, or they may vanish. With five 5f electrons plutonium's real moment is about 1 μB at most, and with six it is zero, so a larger spin here doesn't mean a larger real moment.", "Plutonium has no stable isotope, so this crystal is radioactive.", "With spin–orbit coupling a gap in r²SCAN+rVV10 is usually too narrow, so it needn't be nearer the real one than the gap without.", "r²SCAN+rVV10 can choose the wrong magnetic order, or give one to a crystal that really has none."], "caution": "Some of these results are doubtful; see the notes after them.", "values": {"formation_energy_eV_per_atom": -1.224, "energy_above_hull_meV_per_atom": 61, "cohesive_energy_eV_per_atom": 2.71, "band_gap_eV": 1.08, "gap_is_direct": true, "least_direct_gap_eV": 1.08, "density_g_per_cm3": 5.49, "volume_Å3_per_atom": 35.76, "magnetic_order": "ferromagnetic", "kind_of_order_is_decided_in_this_method": false, "net_moment_μB_per_formula_unit": 5.0, "formation_energy_with_spin_orbit_eV_per_atom": -1.211, "band_gap_with_spin_orbit_eV": 0.9, "dimensions_of_bonding": 3, "is_polar": false, "nearest_neighbours_Å": {"Hg–Br": 2.54, "Pu–Br": 2.85, "Cs–Br": 3.62}, "neighbours": {"Cs": "10 Br at 3.62 to 4.30 Å", "Hg": "5 Br at 2.54 to 3.03 Å", "Pu": "6 Br (2 at 2.85, 2 at 2.89 and 2 at 2.90 Å) [PuBr₆ octahedron, angles 84 to 96°]", "Br1": "1 Hg at 2.89 Å, 1 Pu at 2.90 Å and 2 Cs at 3.86 and 4.30 Å", "Br2": "1 Pu at 2.85 Å, 1 Hg at 2.98 Å and 1 Cs at 3.62 Å", "Br3": "1 Hg at 2.59 Å and 1 Pu at 2.89 Å", "Br4": "2 Hg at 2.54 and 3.03 Å (95° apart) and 2 Cs at 3.71 and 3.85 Å"}, "shortest_distances_of_other_pairs_Å": {"Hg–Pu": 3.79}, "lowest_mixture_of_other_formulas": [{"formula": "CsHg5Br11", "space_group": "C2/m", "share_of_atoms": 0.545, "formation_energy_eV_per_atom": -0.735, "structure_is_by_analogy": true}, {"formula": "CsPu2Br7", "space_group": "Pnma", "share_of_atoms": 0.385, "formation_energy_eV_per_atom": -1.999, "structure_is_by_analogy": true}, {"formula": "Cs2PuBr6", "space_group": "Fm-3m", "share_of_atoms": 0.058, "formation_energy_eV_per_atom": -1.905, "structure_is_by_analogy": true}, {"formula": "HgBr", "space_group": "I4/mmm", "share_of_atoms": 0.013, "formation_energy_eV_per_atom": -0.492, "structure_is_from": "the Materials Project"}], "energy_above_that_mixture_meV_per_atom": 61}, "structure": {"cell": {"a": 6.671, "b": 7.114, "c": 9.564, "alpha": 76.45, "beta": 77.73, "gamma": 81.75}, "sites": [["Cs", "1a", 0, 0, 0], ["Hg", "2i", 0.4833, 0.5435, 0.2083], ["Pu", "1g", 0, 0.5, 0.5], ["Br", "2i", 0.0815, 0.5223, 0.7819], ["Br", "2i", 0.1903, 0.8392, 0.3403], ["Br", "2i", 0.3929, 0.2753, 0.4402], ["Br", "2i", 0.5378, 0.7665, 0.9561]], "relaxed_in": "r²SCAN+rVV10", "before_relaxation": {"source": "a calculated one from the Alexandria database", "space_group": "P-1", "cell": {"a": 6.854, "b": 7.996, "c": 10.234, "alpha": 69.48, "beta": 82.48, "gamma": 87.93}, "sites": [["Cs", "1a", 0, 0, 0], ["Hg", "2i", 0.4463, 0.5381, 0.2026], ["Pu", "1g", 0, 0.5, 0.5], ["Br", "2i", 0.145, 0.466, 0.7612], ["Br", "2i", 0.2469, 0.7962, 0.3338], ["Br", "2i", 0.3053, 0.2715, 0.4212], ["Br", "2i", 0.4775, 0.7639, 0.9523]]}}, "notes_on_the_results": {"notes": ["DFT reaches this structure both by itself and after a learned potential has taken the relaxation's first steps. No distortion of lower symmetry was looked for, except any that an order of spins or orbitals brings, so the crystal may be unstable against one.", "The crystal's relaxation moved far from the starting structure.", "Through its 5 Br, Hg shares edges with 1 Hg and 1 Pu, and a corner with 1 Pu. Through its 6 Br, Pu shares edges with 2 Hg, and corners with 2 Hg. That count leaves out Cs.", "The crystal's strongest bonds, judged by their lengths, formed layers before its relaxation, and now form a three-dimensional network. A bond that joins them, Hg–Br, has shortened from 3.32 to 3.03 Å.", "The formation energy is relative to bcc Cs, solid Hg, distorted δ-Pu (not its usual form, antiferromagnetic in r²SCAN+rVV10, unlike the real metal) and solid Br₂.", "The magnetic order is undecided, since the lowest states are too close to rank with confidence.", "The band gap is direct, at a point near k = (0.18, 0.07, 0.08). Both edges of the gap belong to the majority spin. The valence bands are as high at the zone-boundary point k = (0, 0.5, 0), to within 0.01 eV. r²SCAN puts the filled 5f levels of plutonium too high and the empty ones too low, so the real gap may be much wider than r²SCAN's, as it was by 1.5 to 2 eV in our tests of three dioxides. Here k is in the reciprocal axes of the conventional cell."]}, "run_times": {"relaxation_and_ground_state": ["The learned potential PET-OMat, first guess at the structure, which DFT may not use (12 atoms): 8 s on 4 vCPUs (AMD EPYC).", "r²SCAN+rVV10 single point, 17 runs (spin-polarised): from 23 s (24 atoms, 9 k-points, light settings) to 8.4 min (24 atoms, 48 k-points) on 16 vCPUs, summing to 35 min.", "r²SCAN+rVV10 single point, 6 runs (12 atoms, spin-polarised, light settings): from 1.7 min to 2.1 min (both of those: 18 k-points) on 4 vCPUs (Intel Xeon), summing to 12 min.", "r²SCAN+rVV10 relaxation, 6 runs (spin-polarised): from 2.0 min (12 atoms, 18 k-points, 2 steps) to 38 min (12 atoms, 24 k-points, 29 steps) on 16 vCPUs, summing to 66 min.", "r²SCAN+rVV10 relaxation (24 atoms, 48 k-points, spin-polarised, 2 steps): 11 min on 32 vCPUs (Intel Xeon).", "r²SCAN+rVV10 single point with band energies, 4 runs (12 atoms, spin-polarised): from 2.6 min (96 k-points, bands at 38 k-points) to 4.5 min (96 k-points, bands at 105 k-points) on 16 vCPUs (Intel Xeon), summing to 14 min.", "r²SCAN+rVV10+SOC single point with band energies, 2 runs (12 atoms, 18 k-points): 6.0 min (bands at 18 k-points) and 12 min (with a search for the band edges over many further k-points) on 16 vCPUs (Intel Xeon).", "Together these used 42 vCPU-hours."]}}